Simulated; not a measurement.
{"formula": "BaSrAg2As2", "space_group": "P-3m1", "property": "spin–orbit splittings at the band edges", "method": {"name": "r²SCAN with spin–orbit coupling", "program": "dft", "known_error": "In our tests on 11 semiconductors with no atom heavier than tellurium, r²SCAN's split-off energies were typically 5% under the measured ones (in Carrier and Wei, arXiv:cond-mat/0403409), while its gaps are usually too narrow, and its spin splittings have had only one test against measurement (Sakano et al., arXiv:1205.3005)."}, "notes": ["The bands, and so the gap, were made self-consistent with spin–orbit coupling, with no atom moved.", "The crystal has an inversion, which with time reversal keeps every level twofold, so no band's spins are split."], "caution": "The crystal's structure or ground state is in some doubt; see the notes after the results.", "values": {"r²SCAN_gap_without_the_coupling_eV": 0.31, "r²SCAN_gap_with_the_coupling_eV": 0.26, "valence_top_at": "Γ", "conduction_bottom_at": "Γ", "valence_spin_splitting_meV": 0, "valence_spin_splitting_coefficient_α_eV_Å": 0, "conduction_spin_splitting_meV": 0, "conduction_spin_splitting_coefficient_α_eV_Å": 0}, "structure": {"cell": {"a": 4.565, "c": 8.581}, "sites": [["Ba", "1a", 0, 0, 0], ["Sr", "1b", 0, 0, 0.5], ["Ag", "2d", "1/3", "2/3", 0.2671], ["As", "2d", "1/3", "2/3", 0.7402]], "relaxed_in": "r²SCAN+rVV10", "starting_structure": "a calculated one from the Open Quantum Materials Database"}, "ground_state": {"method": "r²SCAN+rVV10", "program": "dft", "energy_above_hull_meV_per_atom": 0, "magnetic_order": "none"}, "notes_on_the_results": {"notes": ["Without the coupling, neither edge is a threefold level that lies clear of the other bands, so no split-off energy is given.", "The remaining notes are on the crystal's structure and ground state.", "In r²SCAN+rVV10, a gap as narrow as this crystal's is often half the real one, or less."]}, "run_times": {"this_property": ["r²SCAN single point, 2 runs (6 atoms): 4 s (75 k-points) and 11 s (320 k-points) on 4 vCPUs (AMD EPYC).", "r²SCAN single point with band energies, 2 runs (6 atoms, 196 k-points): 9 s (bands at 25 k-points) and 20 s (bands at 117 k-points) on 4 vCPUs (AMD EPYC).", "r²SCAN+SOC single point with band energies (6 atoms, 144 k-points, with a search for the band edges over many further k-points): 10 s on 16 vCPUs (AMD EPYC).", "Together these used 5.6 vCPU-minutes."]}}